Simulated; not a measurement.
{"formula": "CuZn2AlTe4", "space_group": "I-42m", "property": "second-order optical susceptibility", "method": {"name": "r²SCAN perturbation theory to third order, for the electrons at low frequency with the ions held, on the structure from r²SCAN+rVV10", "program": "The DFT code, with our own scripts for the figures over directions", "known_error": "In our tests on 17 crystals with gaps over 1.5 eV in r²SCAN, a main entry was typically 15% from the one measured with infrared light and at worst 3 times it, in NaNO₂, and small entries were far rougher."}, "notes": ["The response has local fields but no excitons, and keeps r²SCAN's own gap, which is about 1.7 eV on its k-mesh, though a mesh can miss the band edges.", "d is half of χ⁽²⁾, in Voigt's notation with x, y and z along a, b and c. Symmetry, and Kleinman's at low frequency, gives the entries that aren't listed, and all change sign in the inverted crystal.", "A powder's d is Kurtz and Perry's root mean square over orientations, which ignores phase matching. The largest d is a size, without its sign.", "Miller's ratio is the powder's d over the cube of the mean linear susceptibility.", "A direction in square brackets is a lattice vector's.", "The values leave out spin–orbit coupling.", "The remaining notes are on the crystal's structure and ground state.", "r²SCAN+rVV10 puts Cu's and Ag's filled d levels too high, so such a compound's gap is typically 0.6 to 1.1 eV too narrow, and can close.", "With spin–orbit coupling a gap in r²SCAN+rVV10 is usually too narrow, so it needn't be nearer the real one than the gap without."], "caution": "Some of these results are doubtful; see the notes after them.", "values": {"powder_d_pm_per_V": 38.9, "largest_d_with_pump_and_harmonic_polarised_alike_pm_per_V": 53.2, "light_polarised_for_that_d": "along [221]", "d_pm_per_V": {"d14": 46.1}, "refractive_indices_for_light_polarised": {"across c": 2.87, "along c": 2.864}, "miller_ratio_pm_per_V": 0.103}, "structure": {"cell": {"a": 6.048, "c": 12.057}, "sites": [["Cu", "2a", 0, 0, 0], ["Zn", "4d", 0, 0.5, 0.25], ["Al", "2b", 0, 0, 0.5], ["Te", "8i", 0.2457, 0.2457, 0.1226]], "relaxed_in": "r²SCAN+rVV10", "starting_structure": "a calculated one from the Alexandria database"}, "ground_state": {"method": "r²SCAN+rVV10", "program": "dft", "energy_above_hull_meV_per_atom": 0, "magnetic_order": "none"}, "notes_on_the_results": {"notes": ["The k-points, the basis and the real-space grids leave an error of up to about 7% of the largest entry of χ⁽²⁾. That is the program's own bound, whose part from the k-points was 2 to 25 times the true error in our tests. Where copper's 3d shell is filled, it lies too high in r²SCAN, which tends to make the gap far too narrow, so the electrons' response may be several times too large."]}, "run_times": {"this_property": ["r²SCAN DFPT Raman tensors and χ⁽²⁾ with their ground state, 2 runs (8 atoms): 26 min (4×4×4 k-mesh, 288-point k-mesh for the field's response in a reduced basis) and 51 min (5×5×5 k-mesh, 640-point k-mesh for the field's response in a reduced basis) on 16 vCPUs (AMD EPYC)."]}}